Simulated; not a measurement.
{"material": "amorphous SiO₂/largely crystalline HfO₂ with an oxide layer of 75% B and 25% Ti", "family": "dipole layers between amorphous silica and largely crystalline hafnia", "design": {"dopant": "B", "codopant": "Ti", "share": 25}, "added_cations_1e14_per_cm2": {"B": 5.44, "Ti": 1.81}, "method": "Learned potentials made this structure. NEP89 quenched the two films, and PET-MAD relaxed them, and then, with every mass set to 25 u, melted the middle of the stack at 5000 K, held it at 3200 K for 4.5 ps, cooled it to 1400 K in 9 ps and then to 100 K, and relaxed it. r²SCAN at 500 eV (PAW, Γ point, dipole correction) then relaxed it for up to 12 steps, towards 0.12 eV/Å. Atoms tagged 0 stayed where the potentials put them, and those tagged 2 moved as one body. The undoped stacks' and crystalline oxides' values were calculated beforehand in the DFT code, with the same PAW files. A threshold shift is the vacuum step of a blank, which is the same stack with a layer of HfO₂, less this stack's.", "check_against_measurements": "This method missed its check: for six elements, differences between mean shifts were 0.32 V off, where 0.25 was allowed and predicting no change gives 0.44. That supports a large change's direction, and not its size. The other quantities are unchecked. No measured shift was compared for B. Measured with Ti alone, in other stacks: about +0.25 V for 1 nm of its oxide (Maeng et al., Applied Physics Letters 96, 082905, 2010).", "limits": "There is no silicon channel, gate metal or fixed charge, and the layer was put at the interface by hand. The potentials have no explicit long-range electrostatics. PET-MAD's energies favour large dipoles more than r²SCAN's do, so it probably exaggerates differences between layers. The slab's free faces can set its gap. The melt's height is fixed by an assumed volume for each oxide, which the added thickness mostly repeats.", "note": "This is one small glass. Its step scatters from glass to glass by 0.6 to 1.2 V, depending on the layer, so only the mean of many is a prediction. A state's shares are as the DFT code divides it among the atoms, and another division would give other shares.", "zero_of_the_shifts": "The blank only adds HfO₂ to HfO₂, which should shift nothing, yet its vacuum step lies 0.26 ± 0.05 V from that of the stack with no layer, for an unknown cause. So the zero of these shifts is unsure by about that much, and those from the blank were mostly more negative than the measured ones. This layer's mean shift is negative from the blank and positive from the stack with no layer, so the calculation doesn't show which way it moves a threshold.", "threshold_shift_of_all_cells_V": {"mean": -0.088, "standard_error": 0.072, "cells": 128, "mean_from_the_stack_with_no_layer": 0.177}, "r2SCAN": {"vacuum_step_hafnia_less_silica_eV": -1.129, "slab_gap_eV": 1.477, "highest_filled_state_shares": {"O": 0.93, "Si": 0.07, "Hf": 0.0, "Ti": 0.0, "B": 0.0}, "lowest_empty_state_shares": {"O": 0.21, "Si": 0.0, "Hf": 0.03, "Ti": 0.74, "B": 0.02}, "threshold_shift_V": -0.726, "largest_force_left_eV_per_angstrom": 0.095, "dopants": {"B": {"effective_coordination_number": 2.97, "oxygen_bond_angstrom": 1.367, "share_of_its_oxygens_on_Si": 0.25, "share_of_its_oxygens_on_Hf": 0.44}, "Ti": {"effective_coordination_number": 3.85, "oxygen_bond_angstrom": 1.846, "share_of_its_oxygens_on_Si": 0.22, "share_of_its_oxygens_on_Hf": 0.56}}, "Si_O_Si_bridges": 42, "oxygens_on_one_Si": 11, "O_O_bonds": 0}, "structure_from_the_learned_potentials": {"cell_angstrom": [10.5, 10.5, 29.0], "elements": "O O O O O O O O O O Si O O Si O Si O Si Si Si O O Si O Si Si O O O O O O O O O Si Si Si Si O O O O Si Si Si Si O O O O O O Si O Si Si Si O Si Si O O O Si O O O O O O O Hf O O Hf O O O Hf Hf O Hf O Hf Hf Hf Hf O Hf O O Hf O O O Hf Hf Hf O O O O O O O O O O O O Hf Hf O Hf Hf O O O Hf O O Hf O O O O O Hf O O O O O O Hf O O Hf O O O O Hf O O O O O O O Ti O B B O B Ti O B O B O B O", "tags": "000000101001100110010111001110000001011111110011010100101011101010111111111211222211112211212122112222211112221211221211111121212122122122112222111111111111111111111", "positions_angstrom": [[5.554, 1.892, 6.373], [6.562, 4.452, 5.865], [10.26, 9.547, 7.81], [0.335, 1.472, 8.929], [4.855, 10.169, 7.737], [3.696, 0.195, 5.397], [8.446, 4.767, 12.729], [0.95, 10.071, 5.483], [1.359, 8.971, 12.747], [6.982, 8.707, 7.838], [5.445, 3.518, 6.667], [0.261, 7.637, 14.282], [4.703, 1.315, 11.46], [2.313, 3.588, 6.301], [0.058, 5.784, 8.076], [3.411, 7.336, 9.718], [3.445, 8.316, 11.027], [0.138, 5.9, 6.461], [1.889, 1.726, 8.533], [4.315, 8.256, 12.42], [4.656, 7.613, 8.642], [2.007, 7.148, 9.049], [3.575, 8.433, 15.355], [7.984, 3.99, 10.037], [2.177, 0.62, 5.857], [10.296, 10.442, 9.139], [4.948, 4.603, 12.466], [2.042, 0.858, 11.995], [9.057, 2.329, 11.626], [8.821, 9.131, 5.78], [3.919, 3.954, 6.209], [5.776, 3.847, 8.257], [0.394, 7.495, 6.112], [2.238, 0.575, 7.465], [6.264, 9.827, 5.597], [5.716, 0.034, 11.453], [7.304, 8.705, 6.225], [3.152, 1.754, 11.233], [0.555, 6.359, 9.508], [4.899, 7.799, 16.073], [8.866, 0.192, 9.875], [6.666, 3.055, 12.155], [6.158, 5.653, 10.157], [2.306, 4.819, 11.376], [7.601, 5.665, 6.307], [6.919, 4.729, 9.061], [8.734, 0.749, 11.4], [5.092, 9.628, 12.654], [7.612, 5.646, 7.929], [3.648, 5.812, 10.629], [9.173, 5.46, 5.86], [9.925, 0.067, 12.28], [2.057, 3.175, 7.848], [10.387, 9.056, 6.268], [0.858, 9.81, 10.209], [5.102, 0.3, 6.253], [5.177, 5.74, 11.385], [5.566, 8.991, 8.603], [1.178, 4.998, 10.286], [0.94, 10.187, 11.769], [8.085, 3.61, 11.622], [7.103, 7.134, 5.77], [5.43, 7.112, 12.152], [1.957, 2.213, 5.434], [8.152, 5.059, 14.327], [1.336, 4.87, 5.951], [5.748, 9.632, 10.092], [8.925, 6.374, 14.863], [2.883, 3.329, 11.483], [10.072, 7.182, 10.369], [2.978, 1.531, 9.664], [7.23, 0.396, 11.87], [4.44, 2.93, 18.149], [2.932, 1.299, 17.792], [8.102, 6.991, 19.884], [1.346, 7.167, 22.071], [0.946, 4.785, 15.83], [8.328, 1.83, 19.893], [8.346, 5.802, 23.547], [10.096, 4.502, 23.176], [4.849, 1.918, 22.074], [4.849, 5.799, 23.543], [10.188, 3.41, 16.384], [6.425, 1.425, 17.74], [2.023, 5.973, 14.726], [8.371, 8.142, 18.301], [6.594, 9.751, 23.173], [6.599, 4.506, 23.174], [6.602, 5.375, 14.68], [2.471, 1.103, 15.81], [6.595, 8.279, 21.781], [10.137, 7.488, 17.78], [1.346, 1.917, 22.075], [3.82, 5.37, 15.233], [1.345, 8.607, 23.596], [8.344, 0.549, 23.55], [4.869, 8.115, 18.223], [10.202, 0.502, 19.479], [10.094, 9.753, 23.174], [3.097, 3.028, 21.79], [10.097, 3.029, 21.788], [8.343, 8.608, 23.593], [4.85, 3.359, 23.6], [4.973, 9.604, 19.626], [8.378, 9.759, 19.569], [4.944, 6.899, 19.902], [4.99, 4.31, 19.702], [4.843, 0.549, 23.546], [10.096, 8.278, 21.784], [3.096, 8.28, 21.784], [1.35, 1.54, 19.968], [8.346, 7.167, 22.069], [3.254, 5.469, 19.536], [3.535, 7.85, 13.79], [4.845, 7.167, 22.069], [3.098, 4.502, 23.176], [9.684, 2.657, 18.228], [1.347, 5.798, 23.544], [3.366, 6.689, 17.96], [6.618, 5.532, 19.419], [7.915, 0.639, 15.998], [3.141, 9.199, 17.997], [1.537, 7.874, 18.229], [9.986, 10.246, 17.548], [8.347, 3.36, 23.6], [6.764, 9.633, 17.565], [10.094, 5.75, 21.588], [8.991, 8.671, 15.529], [8.346, 1.916, 22.076], [0.42, 1.683, 15.854], [1.346, 3.356, 23.603], [3.089, 0.501, 21.589], [6.646, 6.923, 17.798], [3.096, 5.752, 21.59], [10.092, 0.5, 21.59], [2.984, 0.197, 19.458], [4.846, 8.607, 23.597], [6.594, 0.501, 21.59], [6.533, 0.324, 19.505], [4.761, 1.632, 19.818], [1.343, 0.548, 23.548], [6.598, 5.751, 21.586], [6.599, 3.029, 21.786], [3.095, 9.754, 23.174], [2.023, 5.458, 12.809], [8.702, 3.813, 15.216], [4.194, 2.414, 16.08], [5.564, 4.549, 17.275], [2.774, 3.914, 18.441], [2.217, 7.693, 15.909], [1.617, 6.795, 19.869], [5.392, 5.775, 16.001], [5.26, 2.846, 14.006], [4.132, 2.627, 14.726], [5.615, 3.482, 12.879], [2.915, 2.273, 14.225], [8.616, 2.937, 19.058], [9.648, 10.44, 15.868], [7.946, 4.084, 19.061], [7.005, 0.42, 16.985], [1.155, 9.545, 19.457], [0.811, 8.898, 13.984], [0.768, 9.948, 14.85], [9.518, 7.579, 14.922], [3.544, 10.022, 15.346]]}, "structure_after_r2SCAN": {"cell_angstrom": [10.5, 10.5, 29.0], "elements": "O O O O O O O O O O Si O O Si O Si O Si Si Si O O Si O Si Si O O O O O O O O O Si Si Si Si O O O O Si Si Si Si O O O O O O Si O Si Si Si O Si Si O O O Si O O O O O O O Hf O O Hf O O O Hf Hf O Hf O Hf Hf Hf Hf O Hf O O Hf O O O Hf Hf Hf O O O O O O O O O O O O Hf Hf O Hf Hf O O O Hf O O Hf O O O O O Hf O O O O O O Hf O O Hf O O O O Hf O O O O O O O Ti O B B O B Ti O B O B O B O", "tags": "000000101001100110010111001110000001011111110011010100101011101010111111111211222211112211212122112222211112221211221211111121212122122122112222111111111111111111111", "positions_angstrom": [[5.554, 1.892, 6.373], [6.562, 4.452, 5.865], [10.26, 9.547, 7.81], [0.335, 1.472, 8.929], [4.855, 10.169, 7.737], [3.696, 0.195, 5.397], [8.619, 4.604, 12.668], [0.95, 10.071, 5.483], [1.399, 8.811, 12.584], [6.982, 8.707, 7.838], [5.445, 3.518, 6.667], [0.562, 7.388, 14.221], [4.684, 1.241, 11.482], [2.313, 3.588, 6.301], [0.058, 5.784, 8.076], [3.432, 7.273, 9.715], [3.505, 8.222, 11.038], [0.138, 5.9, 6.461], [1.889, 1.726, 8.533], [4.366, 8.151, 12.426], [4.656, 7.613, 8.642], [2.024, 7.105, 9.06], [3.765, 8.196, 15.374], [8.069, 3.981, 9.94], [2.177, 0.62, 5.857], [10.296, 10.442, 9.139], [4.967, 4.462, 12.454], [2.017, 0.78, 12.008], [9.117, 2.226, 11.54], [8.821, 9.131, 5.78], [3.919, 3.954, 6.209], [5.776, 3.847, 8.257], [0.394, 7.495, 6.112], [2.238, 0.575, 7.465], [6.264, 9.827, 5.597], [5.719, -0.021, 11.471], [7.304, 8.705, 6.225], [3.13, 1.676, 11.248], [0.539, 6.368, 9.517], [5.123, 7.54, 15.992], [8.861, 0.122, 9.871], [6.723, 3.041, 11.933], [6.178, 5.602, 10.188], [2.311, 4.755, 11.342], [7.601, 5.665, 6.307], [6.919, 4.729, 9.061], [8.742, 0.652, 11.401], [5.128, 9.53, 12.658], [7.612, 5.646, 7.929], [3.669, 5.73, 10.616], [9.173, 5.46, 5.86], [9.924, -0.046, 12.29], [2.057, 3.175, 7.848], [10.387, 9.056, 6.268], [0.876, 9.798, 10.168], [5.102, 0.3, 6.253], [5.18, 5.633, 11.404], [5.566, 8.991, 8.603], [1.155, 4.994, 10.301], [0.934, 10.101, 11.737], [8.191, 3.538, 11.502], [7.103, 7.134, 5.77], [5.459, 6.986, 12.193], [1.957, 2.213, 5.434], [8.395, 4.846, 14.274], [1.336, 4.87, 5.951], [5.76, 9.615, 10.092], [9.224, 6.12, 14.815], [2.849, 3.254, 11.449], [10.078, 7.212, 10.362], [2.961, 1.469, 9.672], [7.232, 0.355, 11.888], [4.777, 2.564, 18.048], [3.264, 0.944, 17.689], [8.392, 6.585, 19.74], [1.666, 6.729, 21.96], [1.192, 4.511, 15.82], [8.639, 1.435, 19.77], [8.666, 5.363, 23.436], [10.416, 4.064, 23.065], [5.168, 1.48, 21.963], [5.168, 5.36, 23.432], [10.415, 3.144, 16.316], [6.677, 1.105, 17.63], [2.244, 5.739, 14.729], [8.651, 7.78, 18.184], [6.914, 9.312, 23.062], [6.919, 4.067, 23.063], [6.852, 5.185, 14.633], [2.737, 0.89, 15.717], [6.914, 7.84, 21.67], [10.422, 7.167, 17.663], [1.665, 1.478, 21.965], [4.055, 5.118, 15.164], [1.665, 8.169, 23.486], [8.664, 0.111, 23.44], [5.161, 7.739, 18.152], [10.518, 0.116, 19.376], [10.414, 9.314, 23.063], [3.417, 2.59, 21.679], [10.416, 2.59, 21.677], [8.663, 8.169, 23.482], [5.169, 2.92, 23.49], [5.334, 9.21, 19.528], [8.702, 9.364, 19.463], [5.253, 6.489, 19.803], [5.297, 3.904, 19.603], [5.162, 0.111, 23.435], [10.416, 7.84, 21.673], [3.416, 7.841, 21.673], [1.67, 1.143, 19.858], [8.665, 6.728, 21.958], [3.552, 5.071, 19.425], [3.574, 7.707, 13.787], [5.165, 6.728, 21.959], [3.417, 4.064, 23.065], [10.02, 2.331, 18.154], [1.667, 5.359, 23.434], [3.692, 6.305, 17.861], [6.906, 5.144, 19.283], [8.213, 0.406, 15.893], [3.448, 8.825, 17.948], [1.825, 7.507, 18.146], [10.316, 9.975, 17.417], [8.667, 2.921, 23.49], [7.125, 9.342, 17.44], [10.413, 5.311, 21.478], [9.272, 8.434, 15.412], [8.666, 1.477, 21.965], [0.688, 1.461, 15.735], [1.665, 2.918, 23.493], [3.408, 0.062, 21.479], [6.916, 6.594, 17.652], [3.416, 5.313, 21.479], [10.412, 0.062, 21.48], [3.302, -0.162, 19.35], [5.165, 8.168, 23.486], [6.913, 0.062, 21.479], [6.855, -0.042, 19.386], [5.07, 1.229, 19.723], [1.663, 0.11, 23.437], [6.918, 5.312, 21.476], [6.919, 2.591, 21.676], [3.414, 9.315, 23.064], [2.129, 5.345, 12.807], [8.935, 3.581, 15.143], [4.465, 2.175, 15.984], [5.875, 4.247, 17.206], [3.093, 3.533, 18.316], [2.434, 7.427, 15.958], [1.915, 6.378, 19.753], [5.631, 5.503, 15.956], [5.538, 2.696, 13.926], [4.421, 2.396, 14.631], [5.733, 3.373, 12.78], [3.22, 2.019, 14.106], [8.932, 2.559, 18.965], [9.937, 10.198, 15.752], [8.23, 3.688, 18.961], [7.311, 0.132, 16.872], [1.448, 9.164, 19.347], [1.038, 8.667, 13.872], [1.058, 9.698, 14.758], [9.808, 7.331, 14.84], [3.777, 9.782, 15.366]]}, "run_times": ["melt and quench of 2 cells with the learned potential PET-MAD, 64 runs (165 atoms): 2,406 to 5,073 s each on 4 vCPUs (AMD EPYC, Intel Xeon).", "r²SCAN relaxation, 128 runs (165 atoms): 118 to 1,093 s each on 16 vCPUs (AMD EPYC, Intel Xeon).", "HSE06 single point, 4 runs (165 atoms): 463 to 652 s each on 16 vCPUs (AMD EPYC, Intel Xeon)."]}